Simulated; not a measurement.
{"formula": "Ca2InSbO6", "space_group": "C2/m", "property": "refractive index and optical absorption", "method": {"name": "r²SCAN by independent particles, moved to HSE06's gap, without excitons, local fields, phonons or spin–orbit coupling", "program": "dft", "known_error": "In our tests on 54 crystals with direct gaps over 1.2 eV, it missed the refractive index measured below the gap by 3% on average, while Abbe numbers were about a quarter too high, and absorption near the edge was often only half the measured."}, "notes": ["If p, d or f levels of Sb form a band edge, spin–orbit coupling mixes them, which can brighten a weak or forbidden transition, though not one that parity forbids, and can shrink the spread between polarisations.", "The onsets share the error of HSE06's gap. In our tests on 31 oxides and halides of Zn, Cd, Ga, In, Ge, Sn or Sb, HSE06's gap was nearly always narrower than the measured one, by 0.55 eV on average.", "The remaining notes are on the crystal's structure and ground state.", "The gap in r²SCAN is typically 20 to 30% too narrow, by our tests."], "structure": {"cell": {"a": 9.688, "b": 5.649, "c": 5.622, "beta": 124.76}, "sites": [["Ca", "4i", 0.2483, 0, 0.7257], ["In", "2a", 0, 0, 0], ["Sb", "2d", 0, 0.5, 0.5], ["O", "4i", 0.2635, 0, 0.1516], ["O", "8j", 0.0636, 0.257, 0.3256]], "relaxed_in": "r²SCAN", "starting_structure": "a calculated one from the Alexandria database"}, "values": {"refractive_index_at_long_wavelengths": 1.91, "electronic_permittivity": 3.64, "refractive_index_at_589_nm": 1.94, "refractive_index_at_589_nm_by_polarisation": {"along b": 1.93, "nearly perpendicular to the bc plane": 1.94, "at 4° from c": 1.96}, "birefringence_at_long_wavelengths": 0.027, "birefringence_at_589_nm": 0.027, "abbe_number": 35, "onset_of_direct_absorption_at_1_per_μm_eV": 4.19, "onset_above_band_gap_eV": 0.33, "onset_of_direct_absorption_at_10_per_μm_eV": 4.89, "direct_absorption_at_589_nm_per_μm": 0, "efficiency_of_an_ideal_solar_cell_0.5_μm_thick_by_direct_absorption_percent": 0.0}, "ground_state": {"method": "r²SCAN", "program": "dft", "energy_above_hull_meV_per_atom": 32, "magnetic_order": "none"}, "notes_on_the_results": {"notes": ["Every transition is moved up by 0.89 eV, which makes the least direct gap 4.01 eV, as in HSE06. The band gap in HSE06 is 3.86 eV, and without phonons nothing is absorbed between the two.", "The transition across r²SCAN's least direct gap, at Γ, is forbidden or nearly so: its Kane energy 2|p|²/m is under 0.01 eV. The first transition at that point whose mean Kane energy is 1 eV or more lies 0.11 eV higher.", "Some polarisation reaches 1 per μm at 4.12 eV, and at 4.60 eV all of them do, a spread of 0.49 eV. The first polarisation lies along b and the last at 5° from c, 90° apart.", "Up to 11 eV, the mean ε₂, smoothed by 0.1 eV, has a peak of 5.1 at 8.7 eV.", "The remaining notes are on the crystal's structure and ground state.", "The crystal lies 32 meV per atom above another structure of this formula, one from OQMD in space group P2_1/c."]}, "run_times": {"this_property": ["HSE06 single point with band energies (10 atoms, 4×4×4 k-mesh, bands at 2 k-points): 12 s on 16 vCPUs (AMD EPYC).", "r²SCAN single point with independent-particle optics (10 atoms, 5×5×5 k-mesh, 81 bands, k·p interpolation between the k-points): 48 s on 4 vCPUs (AMD EPYC).", "r²SCAN single point with independent-particle optics (10 atoms, 5×5×5 k-mesh, 1 k-point for the optics, 26 empty bands): 14 s on 4 vCPUs (AMD EPYC).", "Together these used 7.3 vCPU-minutes."]}}